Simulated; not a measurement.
{"formula": "SrLaMnNbO6", "space_group": "Pc", "property": "relaxed structure and formation energy", "method": {"name": "r²SCAN+U (U = 1.7 eV on Mn)", "program": "dft", "known_error": "On oxides and halides with a U in our tests, it missed measured formation enthalpies by 0.03 eV per atom and volumes by 1% on average. Its competing phases and elements may have used any of our builds. Put on one zero, their energies agreed within 0.13 meV per atom in nine of ten, but about one magnetic run in fifty ended in another state."}, "notes": ["A learned potential took the relaxation's first steps, and DFT finished it. No distortion of lower symmetry was looked for, except any that an order of spins or orbitals brings, so the crystal may be unstable against one.", "The hull is built from a list of measured and predicted phases of these elements, in the same method. Most of those were relaxed by a learned potential and then loosely by DFT, which in a few left the potential's cell as it was.", "The energies of the metals with a U, and of O₂, F₂ and Cl₂, each have a shift that is fitted to measured formation enthalpies.", "A label such as O1 counts that element's sites, in the structure's order.", "Our list of phases has no other structure of this formula, so none was compared.", "The relaxed crystal is itself among the listed phases, one from the Materials Project.", "Its gap is called direct or indirect in the zone of the magnetic cell, which is twice as large as the crystal's primitive cell and folds its bands.", "In our tests on oxides of divalent Mn or Ni, the gap in r²SCAN with a U was mostly too narrow, by up to 1.8 eV.", "r²SCAN+U can choose the wrong magnetic order, or give one to a crystal that really has none."], "values": {"formation_energy_eV_per_atom": -3.196, "energy_above_hull_meV_per_atom": 0, "band_gap_eV": 2.45, "gap_is_direct": false, "least_direct_gap_eV": 2.47, "density_g_per_cm3": 5.9, "volume_Å3_per_atom": 13.25, "magnetic_order": "antiferromagnetic", "kind_of_order_is_decided_in_this_method": true, "net_moment_μB_per_formula_unit": 0.0, "dimensions_of_bonding": 3, "is_polar": true, "nearest_neighbours_Å": {"Nb–O": 1.97, "Mn–O": 2.16, "La–O": 2.39, "Sr–O": 2.49}, "neighbours": {"Sr": "8 O at 2.49 to 2.86 Å [2 more O at 3.24 to 3.31 Å]", "La": "8 O at 2.39 to 2.91 Å [2 more O at 3.35 to 3.38 Å]", "Mn": "6 O at 2.16 to 2.19 Å [MnO₆ octahedron, angles 86 to 93°]", "Nb": "6 O at 1.97 to 2.01 Å [NbO₆ octahedron, angles 86 to 94°]", "O1 and O3": "1 Nb at 2.00 Å, 1 Mn at 2.16 to 2.18 Å, 1 La at 2.42 to 2.44 Å and 2 Sr at 2.75 to 2.86 Å", "O2 and O6": "1 Nb at 1.98 to 2.00 Å, 1 Mn at 2.19 Å (Nb–O–Mn 154 to 157°), 1 Sr at 2.51 to 2.52 Å and 2 La at 2.62 to 2.91 Å", "O4 and O5": "1 Nb at 1.97 to 2.01 Å, 1 Mn at 2.16 to 2.17 Å, 1 Sr at 2.49 to 2.61 Å and 1 La at 2.39 to 2.50 Å"}, "shortest_distances_of_other_pairs_Å": {"La–Mn": 3.31, "Sr–Mn": 3.33, "La–Nb": 3.33, "Sr–Nb": 3.34, "Sr–La": 3.94}, "lowest_mixture_of_other_formulas": [{"formula": "Sr3MnNb2O9", "space_group": "P321", "share_of_atoms": 0.5, "formation_energy_eV_per_atom": -3.137, "structure_is_from": "our own calculations"}, {"formula": "La3NbO7", "space_group": "Pnma", "share_of_atoms": 0.367, "formation_energy_eV_per_atom": -3.672, "structure_is_from": "the Materials Project"}, {"formula": "MnO", "space_group": "Fm-3m", "share_of_atoms": 0.133, "formation_energy_eV_per_atom": -1.97, "structure_is_from": "the Materials Project"}], "energy_above_that_mixture_meV_per_atom": -18}, "structure": {"cell": {"a": 5.677, "b": 5.791, "c": 9.856, "beta": 125.14}, "sites": [["Sr", "2a", 0, 0.213, 0], ["La", "2a", 0.4795, 0.298, 0.4974], ["Mn", "2a", 0.2411, 0.2454, 0.7497], ["Nb", "2a", 0.7423, 0.2465, 0.2502], ["O", "2a", 0.0763, 0.0562, 0.2983], ["O", "2a", 0.4302, 0.4509, 0.2134], ["O", "2a", 0.5091, 0.0391, 0.7026], ["O", "2a", 0.5792, 0.2791, 0.0122], ["O", "2a", 0.8869, 0.2251, 0.4903], ["O", "2a", 0.994, 0.4798, 0.7977]], "relaxed_in": "r²SCAN+U (U = 1.7 eV on Mn)", "before_relaxation": {"source": "a calculated one from the Materials Project", "space_group": "Pc", "cell": {"a": 5.725, "b": 5.869, "c": 9.956, "beta": 125.06}, "sites": [["Sr", "2a", 0, 0.2098, 0], ["La", "2a", 0.4776, 0.301, 0.497], ["Mn", "2a", 0.2407, 0.2446, 0.7498], ["Nb", "2a", 0.7415, 0.2477, 0.2503], ["O", "2a", 0.0823, 0.06, 0.3009], ["O", "2a", 0.4251, 0.4502, 0.2117], ["O", "2a", 0.5093, 0.0416, 0.6995], ["O", "2a", 0.5812, 0.2838, 0.0118], ["O", "2a", 0.8804, 0.2225, 0.4904], ["O", "2a", 0.9935, 0.4771, 0.7999]]}}, "notes_on_the_results": {"notes": ["Through its 8 O, Sr shares faces with 1 Mn and 1 Nb, edges with 4 La, 2 Mn and 2 Nb, and corners with 4 Sr, 2 La, 1 Mn and 1 Nb. Through its 8 O, La shares faces with 1 Mn and 1 Nb, edges with 4 Sr, 2 Mn and 2 Nb, and corners with 2 Sr, 4 La, 1 Mn and 1 Nb. Through its 6 O, Mn shares faces with 1 Sr and 1 La, edges with 2 Sr and 2 La, and corners with 1 Sr, 1 La and 6 Nb. Through its 6 O, Nb shares faces with 1 Sr and 1 La, edges with 2 Sr and 2 La, and corners with 1 Sr, 1 La and 6 Mn.", "The formation energy is relative to fcc Sr (ferromagnetic in r²SCAN, unlike the real metal; the moments lower that metal by about 8 meV per Sr atom), double hcp La, Mn's fitted energy, bcc Nb and O₂'s fitted energy.", "Occupations of the d shells' natural orbitals, out of 1 for each spin, with U = 1.7 eV on Mn: Mn, majority 1.00, 0.99 × 2, 0.98 × 2 and minority 0.10, 0.09, 0.03 × 3."]}, "run_times": {"relaxation_and_ground_state": ["The learned potential PET-OMat, first guess at the structure, which DFT may not use (20 atoms): 8 s on 4 vCPUs (AMD EPYC).", "r²SCAN+U single point, 6 runs (20 atoms, spin-polarised): from 22 s (36 k-points, light settings) to 6.0 min (150 k-points) on 4 vCPUs (AMD EPYC), summing to 9.0 min.", "r²SCAN+U single point, 13 runs (spin-polarised): from 12 s (20 atoms, 36 k-points, light settings) to 84 s (40 atoms, 96 k-points) on 16 vCPUs (AMD EPYC), summing to 6.3 min.", "r²SCAN+U relaxation (20 atoms, 36 k-points, spin-polarised, 6 steps): 20 s on 16 vCPUs (AMD EPYC).", "r²SCAN+U single point with band energies (40 atoms, 96 k-points, bands at 106 k-points, spin-polarised): 6.7 min on 16 vCPUs (Intel Xeon).", "r²SCAN+U single point with band energies (40 atoms, 96 k-points, bands at 46 k-points, spin-polarised): 8 s on one H100 GPU.", "Together these used 4.1 vCPU-hours and 8 s of an H100."]}}